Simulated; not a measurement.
{"formula": "V2PtN", "space_group": "P6_3/mmc", "property": "magnetic ground state among collinear orders", "method": {"name": "r²SCAN", "program": "dft", "known_error": "On metals of V to Ni other than oxides and halides in our tests, it told rightly whether a magnet has a net moment or is an antiferromagnet in 82 of 96, made strong magnets' net moments 14% too large on average, and gave moments to 13 of 22 that have no magnetic order. Its competing phases and elements may have used any of our builds. Put on one zero, their energies agreed within 0.13 meV per atom in nine of ten, but about one magnetic run in fifty ended in another state."}, "notes": ["The moments are spins alone, and a site's is that within a sphere whose radius is about 0.4 of its atom's shortest bond.", "The values with spin–orbit coupling rest on a further run, with no atom moved and the spins started along c. All the others leave it out.", "Plain r²SCAN's moments in the antiferromagnetic metals that we tested were about right where the measured ones are large, but 1 to 2 μB too high where those are about 2 μB or less. Plain r²SCAN also gives moments, small or large, to many metals that have no magnetic order."], "caution": "Some of these results are doubtful; see the notes after them.", "structure": {"cell": {"a": 2.883, "c": 12.875}, "sites": [["V", "4f", "1/3", "2/3", 0.583], ["Pt", "2c", "1/3", "2/3", 0.25], ["N", "2a", 0, 0, 0]], "relaxed_in": "r²SCAN", "starting_structure": "a calculated one, made by putting other elements into a structure from the Materials Project or the Crystallography Open Database and relaxing it with the learned potential PET-OMat"}, "values": {"magnetic_order": "antiferromagnetic", "kind_of_order_is_decided_in_this_method": false, "net_moment_μB_per_formula_unit": 0.0, "site_moments_μB": {"V": [0.43, -0.43]}, "with_spin_orbit": {"sizes_of_spin_moments_μB": {"V": 0.35}}, "without_it_on_the_same_k_points": {"sizes_of_spin_moments_μB": {"V": 0.39}}, "list_of_orders": [{"order": "the ground state's order (spins opposed in all of the V–V pairs at 2.70 Å, all at 3.95 Å and all at 4.30 Å)", "energy_meV_per_magnetic_atom": -0.9}, {"order": "no moments", "energy_meV_per_magnetic_atom": 0}]}, "ground_state": {"method": "r²SCAN", "program": "dft", "energy_above_hull_meV_per_atom": 71}, "notes_on_the_results": {"notes": ["By their coarse meshes of k-points, the list's energies can be several meV off.", "The magnetic order is undecided, since the lowest states are too close to rank with confidence. The values are for one of them. Spins are opposed in all of the V–V pairs at 2.71 Å and in none at 2.88 Å. The spins form alternating (001) layers, 2.1 to 4.3 Å apart. The pairs that N bridges at over 140° are V–N–V at 3.96 Å (180°), all opposed. DFT often gives a metal weak moments that the real one lacks, so this one's may not be real.", "This is the lowest state found from 11 collinear starts. The list's distances and energies, per V, are from rougher runs with fewer k-points, on the structure relaxed from parallel spins. With the two compared states relaxed and with the full k-points, this state lies 1.5 meV per V below the state without moments."]}}